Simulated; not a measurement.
{"title": "A matched pair for the selective deposition of Ru: Ru(dmbd)(CO)₃, with no inhibitor, on H-terminated Si and on SiOCH", "precursor": "Ru(dmbd)(CO)₃ [tricarbonyl(2,3-dimethylbutadiene)ruthenium]", "co-reactant": "H₂ [hydrogen]", "series": ["Selective deposition: Ru(dmbd)(CO)₃ [tricarbonyl(2,3-dimethylbutadiene)ruthenium], with no inhibitor, on two surfaces. The first is each member in turn, and the second is methylated amorphous SiO₂ (a model of SiOCH), with 2.8 Si–CH₃ and 1.4 OH per nm²", "Selective deposition: each precursor, with no inhibitor, on two surfaces. The first is Si(100)-(2×1), with one H on each dimer atom, and the second is methylated amorphous SiO₂ (a model of SiOCH), with 2.8 Si–CH₃ and 1.4 OH per nm²"], "method": "Plane-wave PAW DFT, on periodic slabs. Learned potentials quenched any glass and proposed the poses and paths, and r²SCAN+rVV10 refined the lowest, so it gives the structures, bond lengths and charges. The other functionals' energies are single points on those structures, with hybrids only where the slab has a gap. A lower pose or path may exist, and only a few sorts of first reaction were searched.", "known_errors": "Such calculations failed our test of whether they predict a measured selectivity. A kinetic rule, which we fixed beforehand, turned their energies into a call of growth on one surface, on the other, or with no selectivity. It was right for 22 of 50 published cases (44%), where always saying “no selectivity” is right for 25. Of the 25 selective cases it got 6 and had 3 backwards, and it called 9 of the other 25 selective. Where all the functionals agreed it was right for 19 of 38. On 24 further cases it got 11, as does that same guess. This tests the slabs, the energies and that rule together, and says nothing of any one energy's accuracy. The simpler comparisons of rates that are given here weren't tested themselves, and neither they nor the methods' agreement should be read as a forecast of whether or where a film grows. Each surface is one small, ideal patch, which is taken to stay as it is. A rate is that of the most reactive site that was found, however scarce, so a face with few such sites can seem as reactive as one with many. Steps, grain boundaries, dirt, later reactions, the precursor's decomposition in the gas and the growth of nuclei are left out, so a ratio of first steps' rates isn't a film's selectivity. This method's transition states missed our check against measurements: r²SCAN+rVV10 put 18 of 19, mostly of small molecules on silicon and metals, lower against the gas than experiments do, and was off by 0.38 eV on average (76% of their mean size, or 3.7 decades in a rate at 250 °C), and rev-vdW-DF2 by 0.30 eV (59%). A second check judged r²SCAN+rVV10's mean errors by pass marks that we fixed beforehand. Its measurements are mostly of small molecules, and its desorptions mostly of weakly bound ones, near 200 K. The 55 free-energy barriers to desorption from metals were 22% off, mostly too high, which passes, but is no better than guessing one value for all (rev-vdW-DF2 was 30% off, mostly too low, and misses). Without Au and Ag r²SCAN+rVV10's error is 32%, which would miss. The 31 on bare oxides and graphite were 18% off, which passes (rev-vdW-DF2 was 29% off, and misses). The 20 prefactors of desorption were 1.5 decades off, mostly too high, which only just passes, but is no better than guessing one value for all. The 16 free-energy barriers to a first reaction on metals were 26% off, mostly too low, which misses (rev-vdW-DF2 was 26% off, mostly too low, and misses). The 14 free-energy barriers to a layer's decomposition on metals were 51% off, mostly too high, which misses, and is no better than guessing one value for all (rev-vdW-DF2 was 50% off, and misses). The worst was four times too high, in a perfect layer that left its fragments no free site, and 3 more layers gave no value. The 10 chances that a precursor reacts at a collision were 4.2 decades off, too high in 8, which misses, and is no better than guessing one value for all (rev-vdW-DF2 was 4.0 decades off, too high in 8, and misses). About half of those references are our estimates from the dose that saturates a face, whereas the calculation is for its best site. The 12 chances that H₂ or CH₄ reacts at a collision with a metal were 1.6 decades off, too high in 12, which passes (rev-vdW-DF2 was 1.0 decades off, too high in 10, and passes). The 43 full layers' densities were 27% off, which misses. On metals the outcome was right for 42 of 43 molecules that react on heating, and 18 of 27 that leave whole, which misses. Another 5 of its slowest cases hadn't ended. No rate was checked for a precursor of Mo, Ru or Hf, on a native oxide, or for any precursor on a layer. Our H-terminated Si(100) is taken to keep all its H, but a dimer's loss of H₂ costs only 2.2 eV on average in r²SCAN+rVV10. So a hot face has some bare dimers, whose reactions are left out, and can outweigh those that are given. The SiOCH slab may not be in its lowest form. ", "definitions": "Energies are electronic ones, in eV, with no zero-point term. A binding energy, a top and a reaction energy count from the surface and the molecule apart, and are negative where they lie lower. A reaction's top is its highest saddle, or what stands in for one, and its products may lie higher still. Its barrier is that top above the whole molecule's bound state, as it's given. No barrier was searched between that state and the gas or a path's start, so the desorption barrier is taken as the binding's size. A reaction's values are those of the site where its path was followed, and its product may lie lower at another. A table of the fastest reaction's rates takes each method's own fastest at each temperature. A star marks what is bound to the surface, and ·H a molecule or ligand that has taken up a hydrogen.", "rates": {"about": "Rates are by transition-state theory, from each named method's energies on r²SCAN+rVV10's structures, with a value for each temperature. The spread is the range of the methods' logarithms. rev-vdW-DF2 and optB88-vdW are close kin, so their agreement shows little. Gases are ideal, with their translation, rigid rotation, symmetry number and spin. Calculated vibrations are r²SCAN+rVV10's harmonic ones, of the whole molecule and of the surface's light atoms that it engages. A small imaginary one counts as real, and any under 50 cm⁻¹ is raised to that. Estimated vibrations come from a rule of ours, which turns a gas's rigid motions into soft vibrations and is fitted to calculated ones, so their prefactors are only typical ones. On 919 calculated states, most of them outside that fit, it misses the free energy's thermal part by 12% on average (about 13-fold in a rate at 280 °C), and by far more with bulky ligands, so it's shifted to match a like calculated state where there is one. Where H₂ meets a precursor's fragment, the estimate for a top or an added product is instead the median of the like calculated ones, which misses those by 7% on average. Every site is taken to cover 0.2 nm², to match the calculated one, to ignore its neighbours and to trap each molecule that strikes it while it's empty. Desorption follows from that by detailed balance. “At once” marks a constant over kT/h, about 10¹³ s⁻¹, where this theory fails and no spread is given. A reaction's rate is how fast an unreacted site is converted for good, if that were its only reaction. A product can fall back until its by-product leaves, or until a further step uses it up, which is assumed to take a second. Only the time that a site spends unreacted is counted, so a rate can exceed that step's. The rate includes the wait for a molecule, so it can't exceed the collisions, and methods that all reach that limit may still differ on the barrier. Tunnelling, other conformers and a weakly bound molecule's free gliding are left out, so the spread isn't the whole error. These are single steps on an ideal face, and not rates of growth.", "celsius": [150, 250, 350], "pressures_Pa": {"precursor": 10, "co-reactant": 100}}, "surfaces": {"H-terminated Si": {"is": "Si(100)-(2×1), with one H on each dimer atom", "note": "This is the flat monohydride, whereas a wafer that was last cleaned in HF is rougher and richer in H.", "slab's_band_edges_from_the_vacuum_eV": {"r²SCAN+rVV10": {"highest_filled": -5.24, "lowest_empty": -3.56}, "HSE06-D3(BJ)": {"highest_filled": -5.49, "lowest_empty": -3.37}}}, "SiOCH": {"is": "methylated amorphous SiO₂ (a model of SiOCH), with 2.8 Si–CH₃ and 1.4 OH per nm²", "note": "This is one patch of 1.5 nm² of one glass, whose sites differ from each other and from other patches'. It has strained small rings, and hollows about 5 Å deep. Its methyls are all on top, where a real low-k film also has them inside, and often pores.", "slab's_band_edges_from_the_vacuum_eV": {"r²SCAN+rVV10": {"highest_filled": -7.73, "lowest_empty": -1.43}, "HSE06-D3(BJ)": {"highest_filled": -8.57, "lowest_empty": -1.24}}}}, "precursor_on_the_clean_surfaces": {"SiOCH": {"cell": "1.45 nm², 109 atoms before the gas, 1×1 k-points and 540 eV", "whole_molecule": {"held_by": "1 hydrogen bond between its O and the face's H", "shortest_distances_Å": {"its O to the face's H": 2.14}, "bader_charge_of_the_bound_molecule_e": 0.0, "binding_energy_eV": {"r²SCAN+rVV10": -0.69, "rev-vdW-DF2": -0.59, "optB88-vdW": -0.89, "HSE06-D3(BJ)": -0.77, "ωB97M-V": -0.72, "spread": "0.30 eV (43%)"}, "vibrations": "calculated", "desorption": {"log10_rate_constant_per_second": {"r²SCAN+rVV10": [11.8, "at once", "at once"], "rev-vdW-DF2": [12.9, "at once", "at once"], "optB88-vdW": [9.3, 11.1, 12.3], "HSE06-D3(BJ)": [10.8, 12.3, "at once"], "ωB97M-V": [11.3, 12.7, "at once"], "spread": [3.6, null, null]}}}, "fastest_reaction_by_r²SCAN+rVV10_at_250_C": {"equation": "O–H* + Ru(dmbd)(CO)₃ → O–Ru(CO)₃(dmbd·H)*", "doubts": ["Some of these results are doubtful; see the notes after them."], "sort": "addition of the face's O–H to its dmbd ligand and its Ru", "lengths_at_its_top_Å": {"O–H, parting": 1.56, "H–C, forming": 1.22, "Ru–O, forming": 2.97}, "bader_charge_of_the_gas's_atoms_at_its_end_e": 0.7, "barrier_eV": {"r²SCAN+rVV10": 1.22, "rev-vdW-DF2": 1.19, "optB88-vdW": 1.19, "HSE06-D3(BJ)": 1.28, "ωB97M-V": 1.23, "spread": "0.09 eV (7%)"}, "top_eV": {"r²SCAN+rVV10": 0.53, "rev-vdW-DF2": 0.6, "optB88-vdW": 0.3, "HSE06-D3(BJ)": 0.51, "ωB97M-V": 0.5, "spread": "0.30 eV (57%)"}, "vibrations": "calculated", "log10_prefactor_per_second_at_250_C": 12.1, "notes_on_the_results": {"doubts": ["By r²SCAN+rVV10 at 250 °C its product mostly falls back, so its rate rests on the assumed further step, and would be higher if that is quicker.", "A path with a saddle 0.34 eV lower was passed over, for its poorer product or its other stages."]}}, "other_reactions": [{"equation": "Ru(dmbd)(CO)₃ → Ru(dmbd)(CO)₂* + CO", "r²SCAN+rVV10": {"top_eV": 0.94, "reaction_energy_with_the_by_product_in_the_gas_eV": 1.06}}]}}, "co_reactant_on_the_clean_surface": {"H-terminated Si": {"cell": "1.18 nm², 80 atoms before the gas, 2×2 k-points and 510 eV", "whole_molecule": {"held_by": "no bond or hydrogen bond, going by distances", "shortest_distances_Å": {"its H to the face's H": 2.64}, "binding_energy_eV": {"r²SCAN+rVV10": -0.04, "rev-vdW-DF2": -0.05, "optB88-vdW": -0.07, "HSE06-D3(BJ)": -0.08, "ωB97M-V": -0.08, "spread": "0.04 eV"}, "vibrations": "calculated", "desorption": {"log10_prefactor_per_second_at_250_C": 12.4, "log10_rate_constant_per_second": {"r²SCAN+rVV10": ["at once", 12.9, 12.8], "rev-vdW-DF2": [12.8, 12.8, 12.7], "optB88-vdW": [12.6, 12.6, 12.6], "HSE06-D3(BJ)": [12.5, 12.5, 12.4], "ωB97M-V": [12.5, 12.5, 12.5], "spread": [null, 0.4, 0.4]}}}, "fastest_reaction_by_r²SCAN+rVV10_at_250_C": {"equation": "H₂ → H* + H*, opening one of the face's Si–Si bonds", "sort": "scission of its H–H bond", "lengths_at_its_top_Å": {"H–H, parting": 0.88, "Si–Si, parting": 3.15, "H–Si, forming": 1.79}, "barrier_eV": {"r²SCAN+rVV10": 2.54, "rev-vdW-DF2": 2.47, "optB88-vdW": 2.51, "HSE06-D3(BJ)": 2.5, "ωB97M-V": 2.72, "spread": "0.25 eV (10%)"}, "top_eV": {"r²SCAN+rVV10": 2.5, "rev-vdW-DF2": 2.42, "optB88-vdW": 2.44, "HSE06-D3(BJ)": 2.42, "ωB97M-V": 2.64, "spread": "0.22 eV (9%)"}, "reaction_energy_eV": {"r²SCAN+rVV10": -0.21, "rev-vdW-DF2": -0.17, "optB88-vdW": -0.25, "HSE06-D3(BJ)": -0.23, "ωB97M-V": -0.33, "spread": "0.16 eV (76%)"}, "vibrations": "calculated", "log10_prefactor_per_second_at_250_C": 10.6}, "log10_rate_of_the_fastest_reaction_per_site_per_second": {"r²SCAN+rVV10": [-25.9, -20.1, -16.2], "rev-vdW-DF2": [-24.8, -19.3, -15.5], "optB88-vdW": [-25.2, -19.5, -15.7], "HSE06-D3(BJ)": [-24.8, -19.3, -15.5], "ωB97M-V": [-27.5, -21.5, -17.3], "spread": [2.7, 2.2, 1.8]}}}, "co_reactant_on_what_the_precursor_leaves_at_250_C": {"H-terminated Si": {"the_fragment": "It's the product of Ru(dmbd)(CO)₃ → Ru(dmbd)(CO)₂* + CO. The fragment is taken as given. By r²SCAN+rVV10 at 250 °C and 10 Pa it forms at 10^-11.7 s⁻¹ for each site. An atom that is called the face's may be the fragment's.", "cell": "1.18 nm², 101 atoms before the gas, 2×2 k-points and 540 eV", "whole_molecule": {"held_by": "no bond or hydrogen bond, going by distances", "shortest_distances_Å": {"its H to the face's H": 2.59}, "binding_energy_eV": {"r²SCAN+rVV10": -0.07, "rev-vdW-DF2": -0.08, "optB88-vdW": -0.1, "HSE06-D3(BJ)": -0.1, "ωB97M-V": -0.11, "spread": "0.04 eV"}, "vibrations": "calculated", "desorption": {"log10_prefactor_per_second_at_250_C": 12.6, "log10_rate_constant_per_second": {"r²SCAN+rVV10": [12.8, 12.8, 12.8], "rev-vdW-DF2": [12.8, 12.8, 12.7], "optB88-vdW": [12.5, 12.5, 12.5], "HSE06-D3(BJ)": [12.5, 12.5, 12.5], "ωB97M-V": [12.3, 12.4, 12.4], "spread": [0.5, 0.4, 0.4]}}}, "fastest_reaction_by_r²SCAN+rVV10_at_250_C": {"equation": "Ru(dmbd)(CO)₂* + H₂ → RuH(CO)₂(dmbd·H)*, and then RuC₈H₁₂O₂ leaves to the gas", "doubts": ["Its top is the highest structure on the lowest way through all that DFT's search calculated, and may be no true saddle.", "Some of these results are doubtful; see the notes after them."], "sort": "transfer of its hydrogen to the fragment's dmbd", "lengths_at_its_top_Å": {"H–H, parting": 0.75, "H–C, forming": 3.68, "Ru–H, forming": 2.74}, "barrier_eV": {"r²SCAN+rVV10": 1.36, "rev-vdW-DF2": 1.24, "optB88-vdW": 1.14, "HSE06-D3(BJ)": 1.47, "spread": "0.33 eV (24%)"}, "top_eV": {"r²SCAN+rVV10": 1.29, "rev-vdW-DF2": 1.17, "optB88-vdW": 1.04, "HSE06-D3(BJ)": 1.37, "spread": "0.33 eV (26%)"}, "reaction_energy_with_the_by_product_in_the_gas_eV": {"r²SCAN+rVV10": 0.52, "rev-vdW-DF2": 0.57, "optB88-vdW": 0.73, "HSE06-D3(BJ)": 0.66, "spread": "0.21 eV (40%)"}, "desorption_barrier_of_the_by_product_eV": {"r²SCAN+rVV10": 0.38, "rev-vdW-DF2": 0.38, "optB88-vdW": 0.55, "HSE06-D3(BJ)": 0.49, "spread": "0.17 eV (45%)"}, "vibrations": "calculated", "log10_prefactor_per_second_at_250_C": 12.7, "notes_on_the_results": {"doubts": ["An approximate top stands in for its transition state, so its rate is rough.", "Its by-product was taken away and the rest relaxed. A short scan of any bond that held it met nothing harder than the reaction itself, but no saddle was searched for, so the rate is an upper limit."]}}, "log10_rate_of_the_fastest_reaction_per_site_per_second": {"rev-vdW-DF2": [-8.5, -5.7, -3.8], "optB88-vdW": [-4.5, -2.8], "HSE06-D3(BJ)": [-10.9, -7.7, -5.4]}, "other_reactions": [{"equation": "Ru(dmbd)(CO)₂* + H₂ → Ru(dmbd)(CO)(H₂)* + CO", "r²SCAN+rVV10": {"top_eV": 1.8, "reaction_energy_with_the_by_product_in_the_gas_eV": 2.01}}]}, "SiOCH": {"the_fragment": "It's the product of O–H* + Ru(dmbd)(CO)₃ → O–Ru(CO)₃(dmbd·H)*. The fragment is taken as given. By r²SCAN+rVV10 at 250 °C and 10 Pa it forms at 10^-7.8 s⁻¹ for each site, and falls back at 10^1.6 s⁻¹. ·H₂ marks a ligand that has taken up two hydrogens. An atom that is called the face's may be the fragment's.", "cell": "1.45 nm², 132 atoms before the gas, 1×1 k-points and 540 eV", "whole_molecule": {"held_by": "no bond or hydrogen bond, going by distances", "shortest_distances_Å": {"its H to the face's O": 2.68}, "bader_charge_of_the_bound_molecule_e": 0.0, "binding_energy_eV": {"r²SCAN+rVV10": -0.07, "rev-vdW-DF2": -0.08, "optB88-vdW": -0.1, "HSE06-D3(BJ)": -0.08, "ωB97M-V": -0.08, "spread": "0.03 eV"}, "vibrations": "calculated", "desorption": {"log10_prefactor_per_second_at_250_C": 12.6, "log10_rate_constant_per_second": {"r²SCAN+rVV10": [12.8, 12.8, 12.7], "rev-vdW-DF2": [12.7, 12.7, 12.7], "optB88-vdW": [12.4, 12.5, 12.5], "HSE06-D3(BJ)": [12.7, 12.7, 12.6], "ωB97M-V": [12.7, 12.7, 12.7], "spread": [0.4, 0.3, 0.2]}}}, "fastest_reaction_by_r²SCAN+rVV10_at_250_C": {"equation": "Ru(CO)₃(dmbd·H)* + H₂ → RuH(CO)₃* + dmbd·H₂", "doubts": ["Some of these results are doubtful; see the notes after them."], "sort": "transfer of its hydrogen to the fragment's dmbd·H", "lengths_at_its_top_Å": {"H–H, parting": 1.06, "H–C, forming": 1.55, "Ru–H, forming": 1.7}, "barrier_eV": {"r²SCAN+rVV10": 1.05, "rev-vdW-DF2": 1.06, "optB88-vdW": 1.09, "HSE06-D3(BJ)": 0.91, "ωB97M-V": 1.07, "spread": "0.18 eV (17%)"}, "top_eV": {"r²SCAN+rVV10": 0.98, "rev-vdW-DF2": 0.98, "optB88-vdW": 0.98, "HSE06-D3(BJ)": 0.82, "ωB97M-V": 0.99, "spread": "0.17 eV (17%)"}, "reaction_energy_with_the_by_product_in_the_gas_eV": {"r²SCAN+rVV10": 0.89, "rev-vdW-DF2": 0.85, "optB88-vdW": 1.04, "HSE06-D3(BJ)": 0.66, "ωB97M-V": 0.86, "spread": "0.38 eV (43%)"}, "the_same_with_the_product_settled_to_a_lower_form_which_the_rates_do_not_use_eV": {"r²SCAN+rVV10": 0.75, "rev-vdW-DF2": 0.75, "optB88-vdW": 0.87, "HSE06-D3(BJ)": 0.5, "ωB97M-V": 0.71, "spread": "0.37 eV (49%)"}, "desorption_barrier_of_the_by_product_eV": {"r²SCAN+rVV10": 0.79, "rev-vdW-DF2": 0.71, "optB88-vdW": 0.96, "HSE06-D3(BJ)": 0.74, "ωB97M-V": 0.87, "spread": "0.25 eV (32%)"}, "vibrations": "calculated", "log10_prefactor_per_second_at_250_C": 11.5, "notes_on_the_results": {"doubts": ["A stretch of its way has no located saddle, and a higher one may lie there."]}}, "log10_rate_of_the_fastest_reaction_per_site_per_second": {"r²SCAN+rVV10": [-7.3, -4.9, -3.1], "rev-vdW-DF2": [-7.3, -4.8, -2.8], "optB88-vdW": [-6.9, -4.2, -2.4], "HSE06-D3(BJ)": [-5.4, -3.5, -2.1], "ωB97M-V": [-5.7, -3.1, -1.3], "spread": [1.9, 1.8, 1.8]}, "other_reactions": [{"equation": "Ru(CO)₃(dmbd·H)* + H₂ → RuH(CO)₃(dmbd·H)* + H*, with that H on an atom that held the fragment", "r²SCAN+rVV10": {"top_eV": 1.14, "reaction_energy_eV": 0.38}, "notes_on_the_results": {"doubts": ["At 250 °C its product mostly falls back."]}}, {"equation": "Ru(CO)₃(dmbd·H)* + H₂ → Ru(CO)₂(dmbd·H)(H₂)* + CO", "doubts": ["Some of these results are doubtful; see the notes after them."], "r²SCAN+rVV10": {"top_eV": 1.34, "reaction_energy_with_the_by_product_in_the_gas_eV": 1.06}, "notes_on_the_results": {"doubts": ["Its saddle is very loose, or another motion's."]}}]}}, "comparison": {"about": "These are calculated steps on ideal slabs, and no forecast of whether or where a film grows, even where the methods agree. A rule that we built on such steps called 22 of 50 published cases of selective deposition rightly (44%), where always saying “no selectivity” gets 25. What follows comes from the same states as the rates above. The precursor's uptake is how often an empty site gains it for at least a second. Where the bound molecule stays that long, every collision is assumed to count, less any that a calculated saddle before that state turns back. Otherwise it's the collisions times the chance of its likeliest reaction that leaves its central atom there. It has a range where a product can fall back or carry that atom off, or where the whole molecule, if it ignored its neighbours, would fill most sites but leaves within a second, as the further step that uses that state up takes a second or no time. Where r²SCAN+rVV10 has a by-product leave within that second, its calculated exit is the further step, and gives no range.", "log10_of_the_precursor's_uptake_on_H-terminated Si_over_that_on_SiOCH": {"r²SCAN+rVV10": [-3.9, "-3.8 to -2.2", "-2.8 to -0.2"], "rev-vdW-DF2": [-3.1, "-3.1 to -0.7", "-2.2 to 0.2"], "optB88-vdW": [-4.2, "-3.3 to -1.5", "-2.4 to 0.1"], "HSE06-D3(BJ)": [-2.2, "-2.2 to 0.0", "-1.5 to 1.4"], "ωB97M-V": [-2.4, "-1.5 to 0.1", "-0.9 to 1.9"], "spread": [2.0, 2.3, 2.1]}, "at_250_C": "By r²SCAN+rVV10, on H-terminated Si the precursor is taken up by reacting (Ru(dmbd)(CO)₃ → Ru(dmbd)(CO)₂* + CO), at under 10^-10 s⁻¹. On SiOCH the precursor is taken up by reacting (O–H* + Ru(dmbd)(CO)₃ → O–Ru(CO)₃(dmbd·H)*), at about 10^-9 s⁻¹, or at about 10^-8 s⁻¹ if that product, which can fall back, is used up at once. On SiOCH that reaction may have an easier way than the one that is given, so the rate may be too low. Its calculated uptake is at least tenfold faster on SiOCH by r²SCAN+rVV10 and optB88-vdW, but left undecided between the two by rev-vdW-DF2, HSE06-D3(BJ) and ωB97M-V. It's under 10^-4 s⁻¹ on both by all 5 methods."}}